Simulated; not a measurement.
{"formula": "RbTl2TaSe4", "space_group": "I-42m", "property": "spin–orbit splittings at the band edges", "method": {"name": "r²SCAN with spin–orbit coupling", "program": "dft", "known_error": "In our tests on 11 semiconductors with no atom heavier than tellurium, r²SCAN's split-off energies were typically 5% under the measured ones (in Carrier and Wei, arXiv:cond-mat/0403409), while its gaps are usually too narrow, and its spin splittings have had only one test against measurement (Sakano et al., arXiv:1205.3005)."}, "notes": ["The bands, and so the gap, were made self-consistent with spin–orbit coupling, with no atom moved.", "Coordinates of k are in the reciprocal axes of the conventional cell.", "The remaining notes are on the crystal's structure and ground state.", "The gap in r²SCAN+rVV10 is typically 20 to 30% too narrow, by our tests.", "With spin–orbit coupling a gap in r²SCAN+rVV10 is usually too narrow, so it needn't be nearer the real one than the gap without."], "values": {"r²SCAN_gap_without_the_coupling_eV": 2.49, "r²SCAN_gap_with_the_coupling_eV": 2.26, "valence_top_at": "near k = (0.48, 0.48, 0)", "conduction_bottom_at": "near k = (0.81, 0.18, 0)", "valence_spin_splitting_meV": 25, "valence_spin_splitting_coefficient_α_eV_Å": 0.53, "conduction_spin_splitting_meV": 320}, "structure": {"cell": {"a": 7.869, "c": 8.208}, "sites": [["Rb", "2a", 0, 0, 0], ["Tl", "4c", 0, 0.5, 0], ["Ta", "2b", 0, 0, 0.5], ["Se", "8i", 0.1799, 0.1799, 0.3381]], "relaxed_in": "r²SCAN+rVV10", "starting_structure": "a calculated one from the Open Quantum Materials Database"}, "ground_state": {"method": "r²SCAN+rVV10", "program": "dft", "energy_above_hull_meV_per_atom": 6, "magnetic_order": "none"}, "notes_on_the_results": {"notes": ["Without the coupling, neither edge is a threefold level that lies clear of the other bands, so no split-off energy is given.", "Spins at the valence edge: the band's two branches lie 25 meV apart. The edge lies 0.023 Å⁻¹ from the zone-boundary point k = (0.5, 0.5, 0), where time reversal makes them meet, and 4.5 meV higher than the band there. Near that point they part by 2αk, with a linear coefficient α of 0.53 eV Å along [1 1 0] and next to nothing across it. The spins keep mostly to one axis, along [1 −1 0]. Their component along it makes up 100% of their squared length, with each direction of k weighted by its splitting squared. The points that are equivalent to it, or nearly, have other axes, and over them all the share is 50%. Rashba's pattern makes up 56% of the spins' squared length, with the same weights.", "Spins at the conduction edge: the band's two branches lie 323 meV apart. The edge is a valley away from the k-points at which time reversal makes them meet, so it has no linear coefficient. Of such points the band comes nearest to the edge at the zone-boundary point k = (0, 0, 1), 134 meV higher, near which its branches part by 2αk, with α of 1.07 eV Å across [0 0 1] and next to nothing along it."]}, "run_times": {"this_property": ["r²SCAN single point, 2 runs (8 atoms): 10 s (32 k-points) and 14 s (192 k-points) on 4 vCPUs (Intel Xeon).", "r²SCAN single point with band energies, 2 runs (8 atoms, 32 k-points): 18 s (bands at 10 k-points) and 31 s (bands at 35 k-points) on 4 vCPUs (Intel Xeon).", "r²SCAN+SOC single point with band energies (8 atoms, 32 k-points, with a search for the band edges over many further k-points): 38 s on 16 vCPUs (Intel Xeon).", "Together these used 15 vCPU-minutes."]}}